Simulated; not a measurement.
{"formula": "Ag2CrS2F", "space_group": "P-3m1", "property": "relaxed structure and formation energy", "method": {"name": "r²SCAN", "program": "dft", "known_error": "On compounds other than oxides and halides in our tests, it missed measured formation enthalpies by 0.06 eV per atom and volumes by 1.6% on average. Its competing phases and elements may have used any of our builds. Put on one zero, their energies agreed within 0.13 meV per atom in nine of ten, but about one magnetic run in fifty ended in another state."}, "notes": ["The hull is built from a list of measured and predicted phases of these elements, in the same method. Most of those were relaxed by a learned potential and then loosely by DFT, which in a few left the potential's cell as it was.", "In our tests the cohesive energies of 22 transition metals missed by 0.4 eV per atom on average, and a compound carries its elements' errors in proportion.", "Our list of phases has no other structure of this formula, so none was compared.", "Its gap is called direct or indirect in the zone of the magnetic cell, which is twice as large as the crystal's primitive cell and folds its bands.", "r²SCAN can choose the wrong magnetic order, or give one to a crystal that really has none."], "caution": "Some of these results are doubtful; see the notes after them.", "structure": {"cell": {"a": 3.542, "c": 9.064}, "sites": [["Ag", "2d", "1/3", "2/3", 0.3431], ["Cr", "1a", 0, 0, 0], ["S", "2d", "1/3", "2/3", 0.8548], ["F", "1b", 0, 0, 0.5]], "relaxed_in": "r²SCAN", "before_relaxation": {"source": "a calculated one, made by putting other elements into a structure from the Materials Project or the Crystallography Open Database and relaxing it with the learned potential PET-OMat", "space_group": "P-3m1", "cell": {"a": 3.553, "c": 9.178}, "sites": [["Ag", "2d", "1/3", "2/3", 0.3363], ["Cr", "1a", 0, 0, 0], ["S", "2d", "1/3", "2/3", 0.8574], ["F", "1b", 0, 0, 0.5]]}}, "values": {"formation_energy_eV_per_atom": -0.861, "energy_above_hull_meV_per_atom": 202, "cohesive_energy_eV_per_atom": 3.53, "band_gap_eV": 0.95, "gap_is_direct": true, "least_direct_gap_eV": 0.95, "density_g_per_cm3": 5.92, "volume_Å3_per_atom": 16.41, "magnetic_order": "antiferromagnetic", "kind_of_order_is_decided_in_this_method": false, "net_moment_μB_per_formula_unit": 0.0, "dimensions_of_bonding": 3, "is_polar": false, "nearest_neighbours_Å": {"Cr–S": 2.43, "Ag–F": 2.49}, "neighbours": {"Ag": "3 F at 2.49 Å and 3 S at 2.72 Å [AgF₃S₃ octahedron, angles 81 to 94°]", "Cr": "6 S at 2.43 Å [CrS₆ octahedron, angles 87 to 93°]", "S": "3 Cr at 2.43 Å and 3 Ag at 2.72 Å", "F": "6 Ag at 2.49 Å"}, "shortest_distances_of_other_pairs_Å": {"Ag–Ag": 3.5, "Cr–Cr": 3.54, "Ag–Cr": 3.72}, "lowest_mixture_of_other_formulas": [{"formula": "AgCrS2", "space_group": "R-3m", "share_of_atoms": 0.444, "formation_energy_eV_per_atom": -0.744, "structure_is_by_analogy": true}, {"formula": "Ag2S", "space_group": "Cmcm", "share_of_atoms": 0.333, "formation_energy_eV_per_atom": -0.125, "structure_is_from": "the Materials Project"}, {"formula": "CrF3", "space_group": "R-3c", "share_of_atoms": 0.222, "formation_energy_eV_per_atom": -3.105, "structure_is_from": "the Materials Project"}], "energy_above_that_mixture_meV_per_atom": 202}, "notes_on_the_results": {"notes": ["A learned potential took the relaxation's first steps, and DFT finished it. Its relaxation looked for no distortion of lower symmetry, except any that an order of spins or orbitals brings. A separate calculation of its harmonic phonons, in the same method, gave an imaginary mode. That may mean that the crystal would distort at 0 K, but in a metal or a magnet it can also be only an error of that calculation. These values are for the structure as given.", "Through its 3 S and 3 F, Ag shares edges with 9 Ag and 3 Cr, and corners with 3 Ag (Ag–F–Ag 180°) and 3 Cr. Through its 6 S, Cr shares edges with 6 Ag and 6 Cr, and corners with 6 Ag.", "The formation energy is relative to fcc Ag, antiferromagnetic bcc Cr, orthorhombic S₈ and F₂ molecules.", "The AgCrS₂ in the mixture lies 14 meV per atom below a measured form, which is in space group R3m (COD 1534298).", "The magnetic order is undecided, since the lowest states are too close to rank with confidence.", "The gap depends on the order: in r²SCAN and on the same k-points, another state, with a net moment of 3.0 μB per formula unit, has a gap that is 0.22 eV narrower.", "Without a U, the gap in r²SCAN of a compound with moments on an open d shell can be several times too narrow."]}, "run_times": {"relaxation_and_ground_state": ["r²SCAN single point, 12 runs: from 4 s (6 atoms, 196 k-points, spin-polarised, light settings) to 22 s (12 atoms, 96 k-points, spin-polarised, light settings) on 4 vCPUs, summing to 2.1 min.", "r²SCAN relaxation, 4 runs (spin-polarised): from 12 s (6 atoms, 243 k-points, 7 steps) to 38 s (24 atoms, 48 k-points, 8 steps) on 4 vCPUs, summing to 77 s.", "r²SCAN relaxation, 2 runs (spin-polarised, 2 steps): 9 s (12 atoms, 288 k-points) and 36 s (24 atoms, 144 k-points) on 16 vCPUs.", "r²SCAN single point with band energies, 2 runs (12 atoms, 288 k-points, spin-polarised): 17 s (bands at 3 k-points) and 89 s (bands at 77 k-points) on 4 vCPUs.", "Together these used 33 vCPU-minutes."]}}